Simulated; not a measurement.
{"formula": "KHgSb", "space_group": "P6_3/mmc", "property": "Seebeck coefficient against doping and temperature", "of": {"carriers": "holes"}, "method": {"name": "Boltzmann equation at a constant relaxation time, on HSE06's bands with spin–orbit coupling, as our own script fitted them to its levels and r²SCAN's", "program": "The DFT code and BoltzTraP2 26.3.1", "known_error": "In our tests on 16 doped crystals with gaps under 1 eV in r²SCAN, it missed 66 measured coefficients by 20 μV/K in the median, and nine in ten by under 70. Our checks add no k-points between the lines that a note describes, so a value can occasionally be off by several times what they show, above all where many bands cross near an edge, as in a supercell."}, "notes": ["The undoped values hang on the gap, and the coefficient above all on the assumption that electrons and holes have the same relaxation time. At 300 K they hold only for a perfect crystal, since a real one's defects can outnumber so few carriers.", "Each mass is that of one parabolic band with as many holes and the same conductivity or Seebeck coefficient. Those are of the holes alone, and count the undoped crystal's own among them.", "While one sign of carrier conducts, the coefficient depends on how the relaxation time changes with energy, and not on its length. The second set of values has scattering in proportion to the density of states, which in doped crystals missed measurements by more, nearly always falling short, and sometimes had the wrong sign.", "The highest power factor is sought among the dopings of 10¹⁷ to 10²¹ per cm³ that give the coefficient the carriers' own sign, and leave the Fermi level within 0.5 eV of the gap.", "Doping only moves the Fermi level in the static crystal's bands, which is crude at 10²¹ per cm³. Phonon drag and polarons are left out, and whether the crystal can be so doped or so heated isn't calculated.", "The remaining notes are on the crystal's structure and ground state.", "The ground state's two gaps alone don't show whether spin–orbit coupling has inverted the bands."], "caution": "Some of these results are doubtful; see the notes after them.", "values": {"net_doping_per_cm3": [1e+18, 1e+19, 1e+20, 1e+21], "seebeck_coefficient_microvolt_per_K": {"300 K": [514, 328, 134, 22], "600 K": [-100, 278, 197, 51], "900 K": [-119, -12, 220, 84]}, "seebeck_coefficient_with_scattering_by_density_of_states_microvolt_per_K": {"300 K": [361, 316, 121, 26], "600 K": [-278, -123, 164, 42], "900 K": [-202, -210, 71, 52]}, "seebeck_coefficient_by_axis_microvolt_per_K": {"a": {"300 K": [514, 329, 135, 22], "600 K": [-102, 278, 198, 51], "900 K": [-120, -14, 220, 83]}, "c": {"300 K": [505, 311, 104, null], "600 K": [37, 294, 151, null], "900 K": [-6, 99, 194, 215]}}, "conductivity_over_relaxation_time_1e18_per_ohm_m_s": {"300 K": [0.072, 0.71, 6.8, 45], "600 K": [0.55, 0.76, 6.2, 45], "900 K": [2.4, 2.1, 5.8, 43]}, "conductivity_over_relaxation_time_by_axis_1e18_per_ohm_m_s": {"a": {"300 K": [0.1, 1.0, 9.9, 67], "600 K": [0.81, 1.1, 9.0, 66], "900 K": [3.5, 3.1, 8.6, 64]}, "c": {"300 K": [0.0072, 0.071, 0.63, null], "600 K": [0.029, 0.057, 0.45, null], "900 K": [0.098, 0.098, 0.35, 1.7]}}, "undoped_seebeck_coefficient_microvolt_per_K": {"300 K": -268, "600 K": -159, "900 K": -128}, "undoped_seebeck_coefficient_with_scattering_by_density_of_states_microvolt_per_K": {"300 K": -493, "600 K": -270, "900 K": -199}, "undoped_seebeck_coefficient_by_axis_microvolt_per_K": {"a": {"300 K": -272, "600 K": -161, "900 K": -130}, "c": {"300 K": -35, "600 K": -37, "900 K": -17}}, "undoped_conductivity_over_relaxation_time_1e18_per_ohm_m_s": {"300 K": 0.017, "600 K": 0.62, "900 K": 2.5}, "undoped_conductivity_over_relaxation_time_by_axis_1e18_per_ohm_m_s": {"a": {"300 K": 0.024, "600 K": 0.91, "900 K": 3.6}, "c": {"300 K": 0.00094, "600 K": 0.03, "900 K": 0.099}}, "undoped_carriers_of_each_sign_per_cm3": {"300 K": 5.1e+16, "600 K": 2e+18, "900 K": 8.8e+18}, "fermi_level_below_the_valence_band_top_eV": {"300 K": [-0.11, -0.05, 0.03, 0.28], "600 K": [-0.2, -0.13, 0.0, 0.28], "900 K": [-0.24, -0.2, -0.05, 0.27]}, "conductivity_mass_in_electron_masses": {"300 K": [0.4, 0.4, 0.41, 0.63], "600 K": [0.44, 0.44, 0.46, 0.63], "900 K": [0.49, 0.49, 0.5, 0.65]}, "seebeck_mass_in_electron_masses": {"300 K": [1.3, 1.3, 1.1, 0.72], "600 K": [1.1, 1.1, 1.0, 0.86], "900 K": [1.0, 1.0, 0.98, 0.99]}, "highest_power_factor_over_relaxation_time_1e10_W_per_m_K2_s": {"300 K": 13, "600 K": 25, "900 K": 37}, "doping_at_that_power_factor_per_cm3": {"300 K": 7e+19, "600 K": 1e+20, "900 K": 3e+20}, "seebeck_coefficient_at_that_power_factor_microvolt_per_K": {"300 K": 168, "600 K": 166, "900 K": 154}, "gap_of_these_bands_eV": 0.29}, "structure": {"cell": {"a": 4.823, "c": 9.941}, "sites": [["K", "2a", 0, 0, 0], ["Hg", "2c", "1/3", "2/3", 0.25], ["Sb", "2d", "1/3", "2/3", 0.75]], "relaxed_in": "r²SCAN+rVV10", "starting_structure": "a calculated one from the Materials Project"}, "ground_state": {"method": "r²SCAN+rVV10", "program": "dft", "energy_above_hull_meV_per_atom": 0, "magnetic_order": "none"}, "notes_on_the_results": {"notes": ["The bands are r²SCAN's, corrected by a fit to HSE06's own levels at 50 k-points. Near the edges the fit misses a point that is left out of it by about 8 meV, on average.", "The bands have a gap of 0.29 eV, against a gap of 0.17 eV in r²SCAN with spin–orbit coupling.", "Within 0.3 eV of their top, the valence bands have maxima at a point near k = (0.04, 0.02, 0) (one valley). Here k is in the reciprocal axes of the conventional cell. Valleys with a barrier of under 15 meV between them count as one. Where two bands cross, the interpolation can make the crossing look like a valley.", "The sums count the calculated bands' states within 1.2 eV of the band edges, with BoltzTraP2's limit on the Fermi function's argument (fd._FD_XMAX) set to 60. For the second set, our script finds the mean squared velocity at each energy in bins of 0.005 meV, on up to eight randomly shifted k-meshes.", "BoltzTraP2 interpolated the bands from 187 k-points that symmetry leaves distinct, and misses further points near the edges by about 2 meV. The crystal's lattice planes lie up to 9.9 Å apart, so each k-point near a band edge was put on a line of 16 across the zone, at right angles to those planes. As a check, the sums were repeated with lines of half as many, and with a Fourier series that is smoother from one line to the next, and on a coarser mesh of the interpolated bands, each time with other random shifts. That changes the given tables of Seebeck coefficients and conductivities by 3% or less, with a coefficient's size taken as at least 86 μV/K and at most 500. The values along an axis are null wherever it conducts under 2% as well as the best, since the fit's errors of a few meV can exceed the bands' own dispersion along it.", "If the real crystal has a gap, even HSE06 may leave it too narrow or closed, since the structure was relaxed without one, which can move the bonds that set it.", "The undoped crystal's own electrons and holes change the coefficient by 10 μV/K or more up to 10¹⁸ per cm³ at 300 K, up to 10¹⁹ at 600 K and up to 10²⁰ at 900 K, and the second set's often at heavier doping and lower temperature too. Those values, of which some even have their sign reversed, hang on the gap, and on giving electrons and holes the same relaxation time.", "The values without an axis are for grains of all orientations side by side. It can conduct under 5% as well along c as it does at best, so the coefficient there is of little use, and a few carriers of the other sign can set it.", "The remaining notes are on the crystal's structure and ground state.", "The ground state's bands, in r²SCAN+rVV10, touch or overlap only slightly, and that functional can close a real gap."]}, "run_times": {"this_property": ["r²SCAN single point, 3 runs (6 atoms): from 7 s (75 k-points) to 14 s (500 k-points) on 4 vCPUs (Intel Xeon), summing to 33 s.", "r²SCAN single point with band energies, 3 runs (6 atoms, 256 k-points): from 16 s (bands at 20 k-points) to 28 s (bands at 115 k-points) on 4 vCPUs (Intel Xeon), summing to 62 s.", "r²SCAN single point with band energies (6 atoms, 256 k-points, bands at 309 k-points): 20 s on 16 vCPUs (Intel Xeon).", "r²SCAN+SOC single point with band energies, 7 runs (6 atoms, 405 k-points): from 10 s (bands at 8 k-points) to 35 s (bands at 44 k-points) on 16 vCPUs (Intel Xeon), summing to 2.0 min.", "Gaussian-process model of a hybrid's correction to the bands, 4 runs: 1 s each on 4 vCPUs (AMD EPYC), summing to 4 s.", "HSE06+SOC single point with band energies, 3 runs (6 atoms, 32 k-points, light settings): from 1.9 min (bands at 12 k-points) to 2.5 min (bands at 18 k-points) on 16 vCPUs (Intel Xeon), summing to 7.0 min.", "r²SCAN+SOC single point with band energies (6 atoms, 405 k-points, bands at 71 k-points): 66 s on 16 vCPUs (Intel Xeon).", "BoltzTraP2, band interpolation and Boltzmann transport, 4 runs (6 atoms, 7 bands): from 19 s to 52 s (both of those: 187 irreducible k-points) on 4 vCPUs (AMD EPYC), summing to 2.0 min.", "BoltzTraP2, band interpolation and search for valleys (6 atoms, 7 bands, 122 irreducible k-points): 16 s on 4 vCPUs (AMD EPYC).", "Together these used 3.0 vCPU-hours."]}}